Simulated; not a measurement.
{"formula": "Cu2InGaS4", "space_group": "I-42m", "property": "shifts of the vibrations at Γ with pressure", "method": {"name": "harmonic modes at Γ, from force constants by perturbation theory in r²SCAN, in cells with 2% less and more volume, with the shape and atoms relaxed", "program": "The DFT code, with our own scripts for the modes and their slopes", "known_error": "In our tests on 14 insulators without moments, half of 62 measured slopes, all under 10 cm⁻¹ per GPa, were met within 0.4, and nine in ten within 1.1."}, "notes": ["A Grüneisen parameter is −d ln ν/d ln V, and a slope is that times the frequency over the bulk modulus, both at zero pressure and 0 K.", "In our tests, two codes' Grüneisen parameters differed by up to 0.15 for lines above 170 cm⁻¹, and mostly by up to 0.4 for those from 90 to 150, and none under 90 was compared. For a line near 90 cm⁻¹ that pressure softens fast, they were −5.9 and −4.4.", "Polar modes are taken at their transverse frequencies.", "The remaining notes are on the crystal's structure and ground state.", "r²SCAN puts Cu's and Ag's filled d levels too high, so such a compound's gap is typically 0.6 to 1.1 eV too narrow, and can close."], "structure": {"cell": {"a": 5.427, "c": 10.775}, "sites": [["Cu", "4d", 0, 0.5, 0.25], ["In", "2a", 0, 0, 0], ["Ga", "2b", 0, 0, 0.5], ["S", "8i", 0.2346, 0.2346, 0.3672]], "relaxed_in": "r²SCAN", "starting_structure": "a calculated one from the Alexandria database"}, "values": {"highest_mode_slope_cm-1_per_GPa": 7.0, "highest_mode_gruneisen_parameter": 1.55, "least_gruneisen_parameter_of_modes_from_50_cm-1": -0.9, "modes": [{"frequency_cm-1": 73, "symmetry": "E", "allowed_in": "Raman and infrared", "gruneisen_parameter": -0.9, "slope_cm-1_per_GPa": -0.8, "kinetic_energy_and_motion": "Cu 46%, In 34%"}, {"frequency_cm-1": 82, "symmetry": "B1", "allowed_in": "Raman", "gruneisen_parameter": 0.8, "slope_cm-1_per_GPa": 0.8, "kinetic_energy_and_motion": "Cu 92%"}, {"frequency_cm-1": 93, "symmetry": "B2", "allowed_in": "Raman and infrared", "gruneisen_parameter": -0.1, "slope_cm-1_per_GPa": -0.1, "kinetic_energy_and_motion": "In 54%, Ga 30%"}, {"frequency_cm-1": 106, "symmetry": "E", "allowed_in": "Raman and infrared", "gruneisen_parameter": 1.1, "slope_cm-1_per_GPa": 1.4, "kinetic_energy_and_motion": "Cu 69%, Ga 17%"}, {"frequency_cm-1": 151, "symmetry": "B2", "allowed_in": "Raman and infrared", "gruneisen_parameter": 2.4, "slope_cm-1_per_GPa": 4.5, "kinetic_energy_and_motion": "Cu 67%, Ga 19%; stretches Cu–S"}, {"frequency_cm-1": 166, "symmetry": "E", "allowed_in": "Raman and infrared", "gruneisen_parameter": 1.5, "slope_cm-1_per_GPa": 3.1, "kinetic_energy_and_motion": "Ga 36%, Cu 33%, In 22%"}, {"frequency_cm-1": 241, "symmetry": "E", "allowed_in": "Raman and infrared", "gruneisen_parameter": 2.52, "slope_cm-1_per_GPa": 7.6, "kinetic_energy_and_motion": "S 72%, Cu 21%; stretches Cu–S"}, {"frequency_cm-1": 280, "symmetry": "A2", "allowed_in": "neither Raman nor infrared", "gruneisen_parameter": 1.82, "slope_cm-1_per_GPa": 6.4, "kinetic_energy_and_motion": "S 100%; stretches Cu–S"}, {"frequency_cm-1": 298, "symmetry": "B1", "allowed_in": "Raman", "gruneisen_parameter": 1.84, "slope_cm-1_per_GPa": 6.9, "kinetic_energy_and_motion": "S 92%; stretches Cu–S"}, {"frequency_cm-1": 306, "symmetry": "E", "allowed_in": "Raman and infrared", "gruneisen_parameter": 1.52, "slope_cm-1_per_GPa": 5.8, "kinetic_energy_and_motion": "S 85%"}, {"frequency_cm-1": 308, "symmetry": "B2", "allowed_in": "Raman and infrared", "gruneisen_parameter": 1.24, "slope_cm-1_per_GPa": 4.8, "kinetic_energy_and_motion": "S 64%, Ga 20%, In 15%"}, {"frequency_cm-1": 313, "symmetry": "A1", "allowed_in": "Raman", "gruneisen_parameter": 1.3, "slope_cm-1_per_GPa": 5.1, "kinetic_energy_and_motion": "S 100%"}, {"frequency_cm-1": 328, "symmetry": "A1", "allowed_in": "Raman", "gruneisen_parameter": 1.48, "slope_cm-1_per_GPa": 6.0, "kinetic_energy_and_motion": "S 100%; stretches Ga–S"}, {"frequency_cm-1": 329, "symmetry": "E", "allowed_in": "Raman and infrared", "gruneisen_parameter": 1.73, "slope_cm-1_per_GPa": 7.1, "kinetic_energy_and_motion": "S 80%, Ga 20%; stretches Ga–S"}, {"frequency_cm-1": 361, "symmetry": "B2", "allowed_in": "Raman and infrared", "gruneisen_parameter": 1.55, "slope_cm-1_per_GPa": 7.0, "kinetic_energy_and_motion": "S 83%, Ga 16%; stretches Ga–S"}], "bulk_modulus_GPa": 80, "percent_change_of_axes_for_1_percent_of_volume": {"a": 0.31, "c": 0.37}}, "ground_state": {"method": "r²SCAN", "program": "dft", "energy_above_hull_meV_per_atom": 3, "magnetic_order": "none"}, "notes_on_the_results": {"notes": ["A separate calculation of its harmonic spectrum, by frozen waves, found no imaginary mode at its own wavevectors."]}, "run_times": {"this_property": ["r²SCAN relaxation in a fixed cell, 5 runs (8 atoms, 245 k-points): from 12 s (1 step) to 21 s (3 steps) on 4 vCPUs (AMD EPYC), summing to 79 s.", "r²SCAN DFPT Γ-point phonons with their ground state, 3 runs (8 atoms, 245 k-points): 27 to 56 s each on 16 vCPUs, summing to 1.8 min.", "Together these used 35 vCPU-minutes."]}}